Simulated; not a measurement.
{"formula": "AuSn2Se4", "space_group": "Cc", "property": "Bader charges", "method": {"name": "r²SCAN+rVV10, with Bader's analysis of the density", "program": "our DFT code", "known_error": "In our tests on over 100 crystals, our DFT code's and VASP's mean charges of an element differed by 0.01 e in the median, and by about 0.3 e at most, in perchlorates, where our DFT code's match a calculation with all the electrons."}, "notes": ["Sites are numbered by element in the order of the structure's list, and are given only where an element's atoms differ by 0.05 e or more.", "A Bader charge is not an oxidation state: in a salt it's usually smaller, and in an alloy it also counts how the atoms share the space.", "Our own script averages the atoms' charges, and gives any maximum of the density on a bond between two like atoms of a non-metal or metalloid to those atoms.", "Electrons between the atoms, as in an electride, count as an atom's unless the density has a maximum there.", "The values leave out spin–orbit coupling."], "structure": {"cell": {"a": 10.274, "b": 11.808, "c": 7.825, "beta": 131.02}, "sites": [["Au", "4a", 0, 0.1258, 0], ["Sn", "4a", 0.0725, 0.4888, 0.7292], ["Sn", "4a", 0.3451, 0.2386, 0.7743], ["Se", "4a", 0.0612, 0.2564, 0.7391], ["Se", "4a", 0.1239, 0.2708, 0.2928], ["Se", "4a", 0.3238, 0.0063, 0.7645], ["Se", "4a", 0.3324, 0.4794, 0.7101]], "relaxed_in": "r²SCAN+rVV10", "starting_structure": "a calculated one from the Alexandria database"}, "values": {"mean_charges_e": {"Au": 0.07, "Sn": 1.18, "Se": -0.61}, "charges_of_unlike_sites_e": {"Se1": -0.67, "Se2": -0.55, "Se3": -0.67, "Se4": -0.55}, "mean_basin_volumes_Å3": {"Au": 25.1, "Sn": 18.9, "Se": 29.0}}, "ground_state": {"method": "r²SCAN+rVV10", "program": "our DFT code", "energy_above_hull_meV_per_atom": 91, "magnetic_order": "none"}, "notes_on_the_results": {"notes": ["The remaining notes are on the crystal's structure and ground state.", "The crystal's structure is within 0.1 Å of space group I4_1md."]}, "run_times": {"this_property": ["Our DFT code, r²SCAN+rVV10 single point with Bader charges (14 atoms, 288 k-points): 50 s on 16 vCPUs (AMD EPYC)."]}}